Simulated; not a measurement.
{"formula": "TaI2Cl2", "space_group": "Immm", "property": "effective masses", "method": {"name": "r²SCAN+rVV10 without spin–orbit coupling or phonons, as the bare bands' conductivity masses, averaged over each edge's carriers at 300 K", "program": "The DFT code and BoltzTraP2 26.3.1", "known_error": "We have no test on bands as narrow as its holes', whose masses depend strongly on the functional, and whose real carriers often hop as small polarons, while in our tests the electrons' masses of 12 semiconductors were 8% off HSE06's."}, "notes": ["A carrier's mass is the harmonic mean over directions.", "The distance to the next band is the least at one k-point, among the states within 0.1 eV of the edge.", "Spin–orbit coupling on its heavy atoms can change the masses markedly.", "Values are capped at 50 mₑ. A heavier mass is only rough, and the interpolation's noise can make it far too light.", "Coordinates of k are in the reciprocal axes of the conventional cell.", "The remaining notes are on the crystal's structure and ground state.", "The gap of a halide in r²SCAN+rVV10 is typically 25 to 35% too narrow, by our tests."], "structure": {"cell": {"a": 7.503, "b": 8.182, "c": 9.816}, "sites": [["Ta", "4e", 0.208, 0, 0], ["I", "4i", 0, 0, 0.231], ["I", "4j", 0.5, 0, 0.1936], ["Cl", "8n", 0.23, 0.2826, 0]], "relaxed_in": "r²SCAN+rVV10", "starting_structure": "a calculated one from the Materials Project"}, "values": {"electron_mass_mₑ": 2.1, "electron_masses_by_direction_mₑ": {"along c": 1.2, "along a": 3.2, "along b": 3.6}, "electron_density_of_states_mass_mₑ": 2.6, "effective_density_of_conduction_states_at_300_K_per_cm3": 1.1e+20, "conduction_bottom_at": "Γ", "distance_to_the_next_conduction_band_eV": 0.31, "hole_mass_mₑ": 4.7, "hole_masses_by_direction_mₑ": {"along a": 1.7, "along c": 33, "along b": "over 50"}, "hole_density_of_states_mass_mₑ": 11, "effective_density_of_valence_states_at_300_K_per_cm3": 9.3e+20, "valence_top_at": "near k = (0, 0, 0.33)", "distance_to_the_next_valence_band_eV": 0.56}, "ground_state": {"method": "r²SCAN+rVV10", "program": "dft", "energy_above_hull_meV_per_atom": 0, "magnetic_order": "none"}, "notes_on_the_results": {"notes": ["Holes, whose edge lies at a point near k = (0, 0, 0.33): 1.67 mₑ along a, 33.2 along c and 78 along b, with a harmonic mean of 4.67. Their density-of-states mass, with all bands and valleys, is 11.1 mₑ. At the edge's own wavevector, the next band lies 0.68 eV lower. Among the states within 0.1 eV of the edge, that vertical distance falls to about 0.56 eV."]}, "run_times": {"this_property": ["r²SCAN+rVV10 single point with band energies, 2 runs (10 atoms, 3×3×3 k-mesh): 9 s (bands at 1 k-point) and 16 s (bands at 38 k-points) on 4 vCPUs (AMD EPYC).", "r²SCAN+rVV10 single point with band energies, 4 runs (10 atoms, 3×3×3 k-mesh): from 10 s (bands at 231 k-points) to 17 s (bands at 320 k-points) on 16 vCPUs (AMD EPYC), summing to 56 s.", "BoltzTraP2, band interpolation and Boltzmann transport (10 atoms, 3 bands, 490 irreducible k-points): 5 s on 4 vCPUs (AMD EPYC).", "Together these used 17 vCPU-minutes."]}}